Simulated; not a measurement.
{"formula": "Ga4Sb3As", "space_group": "P-43m", "property": "phonon spectrum", "method": {"name": "harmonic phonons by finite displacements in r²SCAN+rVV10", "program": "The DFT code for the forces and phonopy 4.13 for the interpolation, with our own scripts for the force constants and sums", "known_error": "In our tests of r²SCAN on insulators without moments, the highest optical frequency at Γ, without any longitudinal shift, was typically 1.3% from the measured one (91 crystals) and the entropy at 298 K 1.2% (62), with nine in ten within about 6 and 4%, but one soft polar mode was 30% too low."}, "notes": ["The force constants are from frozen waves at 4 distinct wavevectors, on a superlattice that is at least 11 Å across.", "The band gap in r²SCAN+rVV10 is too small for Born charges, so the LO–TO splitting is left out near Γ, and the top of each band of modes may be too low. So may the highest frequency, and any gap between the bands may be too wide or not be real.", "The sums over the modes are given whether or not the crystal survives to each temperature, and leave out anharmonicity and thermal expansion.", "An instability between the calculated wavevectors could be missed, as could a weak one to a uniform strain.", "The Debye temperature is that of a Debye spectrum with the same mean frequency, and can lie far from the usual one, which rests on the sound waves.", "The dispersion's lines are in the reciprocal axes of the conventional cell, and run from Γ up to the wave that doubles the primitive cell. A point with * is interpolated, which is least sure for the lowest branches, and can make a real mode imaginary. Without the LO–TO splitting, its longitudinal modes may be too low at ζ = 0, and any interpolated point is less sure.", "The values leave out spin–orbit coupling.", "The remaining notes are on the crystal's structure and ground state.", "With spin–orbit coupling a gap in r²SCAN+rVV10 is usually too narrow, so it needn't be nearer the real one than the gap without."], "caution": "Some of these results are doubtful; see the notes after them.", "structure": {"cell": {"a": 5.993}, "sites": [["Ga", "4e", 0.241, 0.241, 0.241], ["Sb", "3c", 0, 0.5, 0.5], ["As", "1a", 0, 0, 0]], "relaxed_in": "r²SCAN+rVV10", "starting_structure": "an ordered model of a disordered alloy, made by putting other elements into a structure from the Materials Project or the Crystallography Open Database and relaxing it with the learned potential PET-OMat"}, "values": {"has_imaginary_modes": false, "highest_frequency_cm-1": 245, "optical_frequencies_at_gamma_cm-1": [60, 60, 60, 62, 62, 62, 175, 175, 175, 209, 215, 215, 215, 218, 218, 219, 219, 219, 236, 236, 236], "frequencies_at_zone_boundary_cm-1": {"R": [45, 45, 47, 47, 47, 50, 50, 50, 157, 173, 173, 173, 204, 209, 209, 209, 222, 222, 222, 226, 226, 234, 234, 234], "X": [53, 53, 59, 59, 83, 83, 86, 88, 106, 117, 155, 155, 184, 189, 217, 217, 217, 219, 219, 219, 232, 232, 234, 245], "M": [55, 58, 62, 62, 81, 84, 84, 86, 122, 136, 136, 136, 201, 201, 205, 205, 217, 220, 222, 222, 229, 233, 233, 240]}, "dispersion_cm-1": {"(ζ, 0, 0)": {"ζ = 0": [0, 0, 0, 60, 60, 60, 62, 62, 62, 175, 175, 175, 209, 215, 215, 215, 218, 218, 219, 219, 219, 236, 236, 236], "ζ = 1/8*": [17, 17, 30, 61, 61, 64, 64, 64, 66, 168, 172, 172, 206, 211, 215, 215, 219, 219, 219, 220, 221, 235, 235, 238], "ζ = 1/4*": [33, 33, 58, 62, 62, 71, 71, 73, 76, 153, 165, 165, 198, 202, 215, 215, 218, 220, 220, 220, 228, 233, 233, 241], "ζ = 3/8*": [46, 46, 61, 61, 79, 79, 81, 82, 89, 134, 158, 158, 188, 193, 216, 216, 217, 220, 220, 220, 232, 232, 233, 244], "ζ = 1/2": [53, 53, 59, 59, 83, 83, 86, 88, 106, 117, 155, 155, 184, 189, 217, 217, 217, 219, 219, 219, 232, 232, 234, 245]}, "(ζ, ζ, 0)": {"ζ = 0": [0, 0, 0, 60, 60, 60, 62, 62, 62, 175, 175, 175, 209, 215, 215, 215, 218, 218, 219, 219, 219, 236, 236, 236], "ζ = 1/8*": [22, 25, 42, 62, 63, 65, 65, 65, 71, 165, 166, 170, 205, 211, 213, 215, 219, 219, 221, 221, 222, 235, 236, 236], "ζ = 1/4*": [39, 50, 65, 69, 70, 73, 74, 79, 88, 146, 149, 159, 194, 207, 210, 215, 220, 220, 222, 223, 223, 234, 236, 236], "ζ = 3/8*": [51, 63, 65, 67, 72, 80, 81, 91, 108, 133, 138, 150, 192, 203, 206, 215, 216, 220, 223, 224, 226, 234, 234, 238], "ζ = 1/2": [55, 58, 62, 62, 81, 84, 84, 86, 122, 136, 136, 136, 201, 201, 205, 205, 217, 220, 222, 222, 229, 233, 233, 240]}, "(ζ, ζ, ζ)": {"ζ = 0": [0, 0, 0, 60, 60, 60, 62, 62, 62, 175, 175, 175, 209, 215, 215, 215, 218, 218, 219, 219, 219, 236, 236, 236], "ζ = 1/8*": [27, 27, 53, 62, 63, 63, 71, 71, 73, 162, 164, 164, 205, 211, 211, 214, 218, 218, 222, 222, 223, 236, 236, 236], "ζ = 1/4*": [43, 43, 61, 62, 62, 81, 81, 85, 104, 144, 152, 152, 201, 206, 206, 214, 219, 219, 222, 224, 224, 235, 235, 236], "ζ = 3/8*": [47, 47, 53, 54, 54, 62, 62, 66, 144, 156, 164, 164, 202, 207, 207, 216, 219, 222, 222, 225, 225, 234, 234, 235], "ζ = 1/2": [45, 45, 47, 47, 47, 50, 50, 50, 157, 173, 173, 173, 204, 209, 209, 209, 222, 222, 222, 226, 226, 234, 234, 234]}}, "density_of_states": {"bin_width_cm-1": 20, "percent_of_modes": [0, 1, 10, 18, 6, 2, 3, 8, 2, 5, 19, 25, 1]}, "mean_frequency_cm-1": 155, "mean_frequency_by_element_cm-1": {"Ga": 166, "Sb": 133, "As": 172}, "debye_temperature_of_the_mean_frequency_K": 297, "widest_gap_cm-1": 9, "branch_groups": [{"branches": 12, "range_cm-1": [0, 175], "kinetic_energy_percent": {"Sb": 51, "Ga": 37, "As": 12}}, {"branches": 12, "range_cm-1": [184, 245], "kinetic_energy_percent": {"Ga": 63, "Sb": 24, "As": 13}}], "zero_point_energy_meV_per_atom": 28.8, "vibrational_free_energy_meV_per_atom": {"50 K": 28, "100 K": 23, "200 K": 1, "298 K": -31, "600 K": -175, "1000 K": -425}, "vibrational_entropy_J_per_K_mol_atoms": {"50 K": 5.1, "100 K": 13.7, "200 K": 27.4, "298 K": 36.5, "600 K": 53.4, "1000 K": 66.1}, "isochoric_heat_capacity_J_per_K_mol_atoms": {"50 K": 8.5, "100 K": 16.5, "200 K": 22.1, "298 K": 23.6, "600 K": 24.6, "1000 K": 24.8}, "isochoric_specific_heat_at_298_K_J_per_g_K": 0.263, "mean_on_site_force_constant_N_per_m": {"Ga": 134, "Sb": 161, "As": 152}, "rms_displacement_along_one_axis_at_298_K_Å": {"Ga": 0.103, "Sb": 0.095, "As": 0.093}, "rms_displacement_along_one_axis_at_0_K_Å": {"Ga": 0.045, "Sb": 0.038, "As": 0.042}}, "ground_state": {"method": "r²SCAN+rVV10", "program": "dft", "energy_above_hull_meV_per_atom": 24, "magnetic_order": "none"}, "notes_on_the_results": {"notes": ["With so small a gap the electrons are smeared by 0.15 eV, as a metal's are, which can put some of them across it.", "The zone's boundary is listed only where a wave doubles the cell. The softest mode there has 63% of its kinetic energy on Sb and 37% on Ga. Sb moves furthest.", "The remaining notes are on the crystal's structure and ground state.", "In r²SCAN+rVV10, a gap as narrow as this crystal's is often half the real one, or less."]}, "run_times": {"this_property": ["r²SCAN+rVV10 single point (8 atoms, 432 k-points): 15 s on 4 vCPUs (AMD EPYC).", "r²SCAN+rVV10 single point, 14 runs: from 15 s (8 atoms, 432 k-points) to 53 s (16 atoms, 216 k-points) on 16 vCPUs (AMD EPYC), summing to 9.2 min.", "phonopy, phonon spectrum and thermal properties from given force constants (8 atoms): 2 s on 4 vCPUs (AMD EPYC).", "phonopy, phonon density of states from given force constants (8 atoms): 2 s on 4 vCPUs (AMD EPYC).", "phonopy, phonon dispersion from given force constants (8 atoms): 2 s on 4 vCPUs (AMD EPYC).", "Together these used 2.5 vCPU-hours."]}}